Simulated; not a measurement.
{"material": "amorphous Ge₃₇Se₄₉Te₁₄", "nominal_atomic_percent": {"Ge": 37.0, "Se": 49.0, "Te": 14.0}, "how_its_cells_were_made": "A learned potential (a NEP) cooled 6 melts of about 100 atoms (starting temperature 1200 K) at 0.7 K/ps, under 0.3 GPa, and another, PET-MAD, annealed them. VASP, in r²SCAN+rVV10 without spin, then relaxed each glass's atoms and volume at 0 K. The melts were cooled under a load, which was chosen to bring six trial glasses near their measured densities. So fast a quench leaves more disorder than a real glass has, and the composition may really crystallise or unmix.", "cell": "Number 5 of 6. One cell's values scatter about the glass's.", "atoms_in_the_cell": {"Ge": 37, "Se": 49, "Te": 14}, "structure": {"method": "A learned potential's quench, last relaxed in r²SCAN+rVV10 by our DFT code.", "cubic_cell_side_angstrom": 14.339, "positions_angstrom": {"Ge": [[2.78, 1.45, 6.48], [11.91, 12.72, 12.77], [8.42, 5.3, 11.77], [2.94, 12.08, 0.92], [0.74, 10.06, 13.78], [12.21, 5.32, 0.24], [5.83, 0.56, 12.17], [12.2, 2.41, 3.66], [1.66, 8.19, 6.07], [8.49, 2.49, 9.6], [9.94, 5.2, 3.44], [11.36, 5.21, 11.1], [6.8, 9.03, 3.57], [0.24, 11.12, 7.89], [6.25, 9.11, 10.1], [2.39, 5.46, 7.3], [12.36, 10.09, 7.63], [2.84, 0.42, 3.19], [2.92, 1.72, 10.77], [8.8, 10.11, 7.89], [1.56, 6.31, 0.33], [11.51, 13.47, 1.76], [1.1, 13.53, 12.37], [5.58, 5.58, 2.79], [5.06, 6.31, 10.72], [6.87, 1.16, 5.86], [14.3, 7.91, 9.59], [0.68, 0.39, 9.2], [8.63, 13.92, 13.58], [13.92, 5.74, 3.53], [10.24, 8.63, 4.69], [10.04, 1.67, 6.72], [4.24, 9.25, 1.27], [0.16, 6.04, 11.37], [8.32, 6.94, 0.67], [5.11, 3.3, 3.62], [7.41, 12.68, 9.95]], "Se": [[5.01, 8.35, 11.96], [12.02, 8.62, 9.49], [14.27, 3.48, 2.92], [7.44, 1.65, 13.53], [1.78, 7.88, 12.93], [9.16, 13.85, 1.55], [12.34, 6.93, 12.5], [3.57, 2.4, 2.07], [10.56, 3.1, 2.18], [3.75, 1.1, 13.07], [8.61, 7.44, 12.72], [4.49, 9.43, 3.69], [7.23, 4.91, 1.15], [1.84, 10.08, 1.82], [13.59, 12.08, 11.32], [7.33, 9.01, 1.22], [9.27, 8.01, 6.89], [12.39, 9.66, 5.32], [12.68, 0.04, 14.28], [6.21, 4.44, 11.71], [9.53, 5.78, 9.72], [3.68, 7.55, 7.02], [0.26, 1.55, 11.25], [1.27, 2.38, 8.05], [10.12, 3.84, 12.68], [1.22, 0.92, 4.8], [9.11, 0.01, 5.4], [3.9, 6.57, 1.08], [6.18, 0.72, 9.83], [14.33, 7.0, 7.38], [8.52, 9.83, 10.29], [1.46, 13.83, 1.5], [10.07, 13.82, 11.7], [13.88, 7.11, 1.48], [3.84, 13.84, 7.04], [11.97, 6.02, 4.74], [13.18, 4.46, 9.89], [13.79, 13.4, 7.7], [2.77, 11.38, 12.99], [12.05, 2.74, 6.01], [8.17, 3.14, 7.14], [7.19, 2.26, 3.65], [10.53, 6.91, 1.58], [1.72, 6.48, 4.34], [2.47, 13.49, 10.16], [11.98, 11.13, 1.88], [12.45, 0.02, 3.73], [6.34, 7.07, 8.86], [10.54, 1.21, 8.97]], "Te": [[0.83, 4.22, 13.34], [4.43, 3.49, 6.16], [2.85, 5.15, 10.05], [1.68, 10.78, 5.74], [5.07, 11.26, 9.28], [10.81, 10.68, 14.01], [8.42, 10.89, 4.38], [6.68, 11.09, 6.7], [10.62, 11.95, 7.99], [5.36, 12.59, 1.56], [4.64, 13.24, 4.31], [1.62, 9.9, 9.79], [6.64, 12.37, 12.63], [6.95, 6.73, 4.75]]}}, "density": {"method": "The volume that VASP's r²SCAN+rVV10 gave after the learned potential's quench.", "known_error": "It was about 4% under the measured density in 32 chalcogenide glasses and films.", "g_per_cm3": 4.7}, "thermal_conductivity": {"method": "Calculated by the harmonic theory of Allen and Feldman, in r²SCAN+rVV10 without spin, by our plane-wave PAW DFT code. That relaxed the cell's atoms again at its volume, to 0.003 eV/Å, and found its force constants by perturbation theory, at 300 eV and Γ. They were interpolated to 4×4×4 wavevectors. The long-ranged forces of the Born charges are left out in this cell, where the filled and empty levels at that k-point, which may be a defect's, lie within 0.5 eV, and the levels there are smeared by 0.05 eV. A mode's diffusivity sums its couplings to the others by the heat flux, and we gave that sum's delta function a Gaussian's standard deviation of 0.38 meV, which is four spacings of the lower half of the modes. The modes have Bose–Einstein statistics, and the structure is frozen at every temperature. Anharmonicity, the long free paths of sound waves, any electrons' heat and a film's interfaces are left out.", "known_error": "It usually reads low, and it failed its check on changes. For about 35 chalcogenide glasses and films at room temperature, it gave a median of about 0.75 of the measured value, and 0.6 to 1.15 for eight in ten. Most bulk selenides read about 0.7, as did Ge₂Sb₂Te₅, the best-measured film, while one laboratory's films and two Te-rich glasses mostly read high. It followed the changes among bulk Ge–Ga–Se glasses, but among like tellurides it did worse than assuming none. Other temperatures are unchecked, and many such glasses soften or crystallise below 600 K.", "at_300_k_w_per_m_k": 0.147, "along_x_y_and_z_at_300_k_w_per_m_k": [0.17, 0.12, 0.152], "by_temperature_w_per_m_k": {"100 K": 0.134, "150 K": 0.141, "200 K": 0.145, "250 K": 0.146, "300 K": 0.147, "400 K": 0.148, "500 K": 0.148, "600 K": 0.149}}, "run_times": ["r²SCAN+rVV10 relaxation, perturbation theory and Allen–Feldman sums in our DFT code (100 atoms): 994 s on 16 vCPUs (AMD EPYC)."]}